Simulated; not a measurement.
{"material": "amorphous SiO₂/largely crystalline HfO₂ with an oxide layer of 50% Ca and 50% Ta", "family": "dipole layers between amorphous silica and largely crystalline hafnia", "design": {"dopant": "Ta", "codopant": "Ca", "share": 50}, "added_cations_1e14_per_cm2": {"Ca": 3.63, "Ta": 3.63}, "method": "Learned potentials made this structure. NEP89 quenched the two films, and PET-MAD relaxed them, and then, with every mass set to 25 u, melted the middle of the stack at 5000 K, held it at 3200 K for 4.5 ps, cooled it to 1400 K in 9 ps and then to 100 K, and relaxed it. r²SCAN at 500 eV (PAW, Γ point, dipole correction) then relaxed it for up to 12 steps, towards 0.12 eV/Å. Atoms tagged 0 stayed where the potentials put them, and those tagged 2 moved as one body. The undoped stacks' and crystalline oxides' values were calculated beforehand in the DFT code, with the same PAW files. A threshold shift is the vacuum step of a blank, which is the same stack with a layer of HfO₂, less this stack's.", "check_against_measurements": "This method missed its check: for six elements, differences between mean shifts were 0.32 V off, where 0.25 was allowed and predicting no change gives 0.44. That supports a large change's direction, and not its size. The other quantities are unchecked. No measured shift was compared for Ca.", "limits": "There is no silicon channel, gate metal or fixed charge, and the layer was put at the interface by hand. The potentials have no explicit long-range electrostatics. PET-MAD's energies favour large dipoles more than r²SCAN's do, so it probably exaggerates differences between layers. The slab's free faces can set its gap. The melt's height is fixed by an assumed volume for each oxide, which the added thickness mostly repeats.", "note": "This is one small glass. Its step scatters from glass to glass by 0.6 to 1.2 V, depending on the layer, so only the mean of many is a prediction. A state's shares are as the DFT code divides it among the atoms, and another division would give other shares.", "zero_of_the_shifts": "The blank only adds HfO₂ to HfO₂, which should shift nothing, yet its vacuum step lies 0.26 ± 0.05 V from that of the stack with no layer, for an unknown cause. So the zero of these shifts is unsure by about that much, and those from the blank were mostly more negative than the measured ones.", "threshold_shift_of_all_cells_V": {"mean": -0.554, "standard_error": 0.076, "cells": 128, "mean_from_the_stack_with_no_layer": -0.289}, "r2SCAN": {"vacuum_step_hafnia_less_silica_eV": 0.301, "slab_gap_eV": 3.725, "highest_filled_state_shares": {"Si": 0.0, "O": 0.96, "Hf": 0.04, "Ca": 0.0, "Ta": 0.0}, "lowest_empty_state_shares": {"Si": 0.38, "O": 0.6, "Hf": 0.0, "Ca": 0.01, "Ta": 0.0}, "threshold_shift_V": -1.829, "largest_force_left_eV_per_angstrom": 0.309, "dopants": {"Ca": {"effective_coordination_number": 5.09, "oxygen_bond_angstrom": 2.325, "share_of_its_oxygens_on_Si": 0.24, "share_of_its_oxygens_on_Hf": 0.62}, "Ta": {"effective_coordination_number": 5.25, "oxygen_bond_angstrom": 1.966, "share_of_its_oxygens_on_Si": 0.18, "share_of_its_oxygens_on_Hf": 0.68}}, "Si_O_Si_bridges": 44, "oxygens_on_one_Si": 7, "O_O_bonds": 0}, "structure_from_the_learned_potentials": {"cell_angstrom": [10.5, 10.5, 29.0], "elements": "Si O O O O O O O O O Si O Si O O Si Si Si O O O O Si O O O O O Si O O Si O O O Si Si O O O O O O O O Si O Si O O Si Si Si O Si Si Si Si O O Si O O Si O O O Si O O Si O O O Hf Hf Hf O O Hf Hf O O O O Hf O O O Hf O O Hf O O O Hf O O Hf Hf Hf O Hf O O O O Hf O Hf O O O Hf Hf O O O O Hf O Hf O Hf O O O O Hf O O O O O O O Hf O O O O Hf Hf O O O O Ca Ca Ta O Ca O O O Ta O Ta O Ta O Ca O O O", "tags": "1011111110001011000010010010010011111100010010001011111110001100110001112112111111112222111212121212212112212222211121222121221212221121112112221111111111111111111111", "positions_angstrom": [[6.796, 4.177, 11.374], [1.604, 3.578, 8.511], [9.104, 1.504, 9.563], [0.314, 2.974, 10.744], [7.276, 5.598, 12.004], [8.052, 9.679, 9.717], [7.339, 0.099, 12.164], [5.872, 4.544, 10.077], [5.521, 9.615, 10.508], [5.848, 6.997, 8.874], [1.526, 3.075, 6.978], [8.261, 9.441, 5.247], [8.529, 0.518, 13.23], [1.726, 1.472, 6.912], [0.36, 5.476, 9.851], [0.396, 6.804, 10.787], [8.939, 3.014, 5.893], [4.393, 4.19, 6.92], [9.164, 0.213, 7.37], [5.529, 4.785, 5.861], [3.576, 0.817, 10.409], [5.599, 0.946, 6.075], [9.341, 0.075, 5.752], [9.566, 9.93, 13.769], [7.541, 5.536, 7.431], [2.897, 3.779, 6.314], [4.468, 4.04, 14.862], [0.413, 10.182, 5.49], [8.28, 0.438, 8.69], [1.722, 6.748, 11.705], [4.138, 5.215, 8.153], [7.196, 8.347, 5.879], [2.484, 4.327, 10.891], [7.269, 8.099, 11.697], [1.103, 0.058, 10.219], [9.315, 2.363, 10.907], [1.485, 9.214, 9.331], [8.653, 6.307, 16.136], [1.435, 9.415, 7.73], [3.192, 10.084, 5.842], [8.231, 4.339, 5.19], [8.152, 3.474, 10.864], [5.116, 2.912, 7.616], [6.744, 0.899, 8.405], [8.277, 6.673, 9.692], [7.1, 5.345, 5.871], [7.702, 2.66, 6.916], [7.386, 6.855, 8.375], [3.019, 8.89, 9.787], [7.171, 6.848, 5.191], [1.175, 4.087, 9.966], [4.979, 5.741, 9.427], [2.185, 0.704, 11.229], [6.011, 3.264, 12.454], [4.233, 9.978, 9.655], [8.104, 6.79, 11.312], [7.057, 9.538, 11.003], [1.708, 10.411, 6.474], [7.702, 8.119, 7.408], [9.097, 1.572, 5.101], [3.356, 5.252, 14.554], [1.997, 4.691, 15.097], [4.488, 10.1, 8.071], [6.295, 1.896, 7.214], [0.469, 8.069, 9.78], [3.626, 6.75, 15.228], [5.653, 8.899, 5.897], [4.717, 10.113, 6.462], [10.487, 3.394, 6.404], [1.984, 0.922, 12.725], [2.971, 5.729, 11.563], [4.049, 6.375, 10.565], [4.734, 5.974, 23.899], [1.351, 7.949, 18.107], [5.258, 5.947, 18.511], [6.173, 9.477, 22.372], [6.587, 0.467, 15.991], [3.784, 2.541, 20.062], [3.684, 9.41, 19.859], [7.904, 0.74, 19.793], [2.528, 7.659, 19.774], [5.262, 9.569, 16.449], [9.068, 2.518, 19.99], [6.624, 4.268, 18.447], [2.292, 5.976, 23.848], [0.922, 2.476, 22.367], [9.985, 9.475, 23.898], [5.058, 0.726, 22.081], [3.746, 5.982, 19.898], [5.292, 2.504, 18.553], [1.313, 0.752, 18.388], [10.307, 7.726, 22.084], [5.172, 9.487, 18.48], [5.059, 7.724, 22.085], [9.146, 8.045, 17.937], [10.308, 4.226, 22.083], [10.479, 9.63, 18.572], [2.292, 2.476, 23.84], [5.955, 5.745, 16.577], [8.839, 4.224, 23.476], [6.176, 2.475, 22.377], [8.042, 4.243, 19.858], [9.985, 5.975, 23.898], [7.83, 7.73, 19.766], [6.378, 7.754, 18.342], [5.058, 4.224, 22.084], [2.334, 0.723, 21.885], [1.326, 4.011, 18.194], [0.924, 5.976, 22.372], [2.292, 9.479, 23.845], [3.586, 4.223, 23.473], [7.543, 2.478, 23.854], [7.586, 4.221, 21.892], [6.486, 2.373, 20.199], [2.581, 4.229, 19.779], [7.588, 4.608, 16.523], [7.586, 0.731, 21.892], [10.355, 9.67, 16.478], [7.585, 7.725, 21.891], [4.733, 9.474, 23.896], [3.586, 0.724, 23.47], [6.64, 0.588, 18.134], [6.173, 5.974, 22.374], [4.046, 4.121, 18.104], [3.587, 7.724, 23.474], [7.543, 9.479, 23.845], [6.435, 9.545, 20.215], [2.336, 4.227, 21.886], [1.19, 9.409, 20.256], [8.838, 7.725, 23.475], [9.987, 2.474, 23.896], [10.307, 0.725, 22.08], [8.944, 6.017, 19.717], [0.455, 2.195, 16.502], [4.734, 2.473, 23.899], [1.209, 2.486, 20.187], [3.82, 7.607, 17.86], [2.694, 0.789, 19.813], [7.543, 5.976, 23.847], [8.982, 9.467, 20.007], [9.132, 3.922, 17.865], [2.336, 7.725, 21.89], [0.923, 9.476, 22.371], [8.839, 0.725, 23.475], [7.752, 1.285, 14.449], [9.363, 1.618, 12.326], [7.446, 4.022, 14.663], [7.67, 9.081, 15.598], [10.462, 5.905, 18.037], [2.553, 3.136, 16.448], [0.015, 2.426, 18.297], [0.632, 7.284, 15.705], [0.819, 0.398, 14.792], [9.297, 0.82, 18.257], [2.481, 9.448, 15.657], [6.439, 6.028, 20.258], [2.347, 7.825, 16.326], [3.644, 5.501, 12.978], [9.289, 8.186, 16.013], [4.099, 0.876, 18.226], [5.928, 2.917, 14.361], [9.642, 6.87, 11.801], [5.847, 7.647, 15.554], [1.253, 5.989, 20.19], [5.217, 1.199, 14.638], [6.282, 2.577, 16.486]]}, "structure_after_r2SCAN": {"cell_angstrom": [10.5, 10.5, 29.0], "elements": "Si O O O O O O O O O Si O Si O O Si Si Si O O O O Si O O O O O Si O O Si O O O Si Si O O O O O O O O Si O Si O O Si Si Si O Si Si Si Si O O Si O O Si O O O Si O O Si O O O Hf Hf Hf O O Hf Hf O O O O Hf O O O Hf O O Hf O O O Hf O O Hf Hf Hf O Hf O O O O Hf O Hf O O O Hf Hf O O O O Hf O Hf O Hf O O O O Hf O O O O O O O Hf O O O O Hf Hf O O O O Ca Ca Ta O Ca O O O Ta O Ta O Ta O Ca O O O", "tags": "1011111110001011000010010010010011111100010010001011111110001100110001112112111111112222111212121212212112212222211121222121221212221121112112221111111111111111111111", "positions_angstrom": [[6.856, 4.174, 11.328], [1.604, 3.578, 8.511], [9.136, 1.536, 9.478], [0.389, 2.872, 10.741], [7.392, 5.581, 11.911], [8.028, 9.725, 9.759], [7.369, 0.011, 12.276], [6.033, 4.534, 9.95], [5.476, 9.707, 10.564], [5.848, 6.997, 8.874], [1.526, 3.075, 6.978], [8.261, 9.441, 5.247], [8.669, 0.372, 13.233], [1.726, 1.472, 6.912], [0.279, 5.389, 9.905], [0.378, 6.8, 10.713], [8.939, 3.014, 5.893], [4.393, 4.19, 6.92], [9.164, 0.213, 7.37], [5.529, 4.785, 5.861], [3.48, 0.872, 10.282], [5.599, 0.946, 6.075], [9.341, 0.075, 5.752], [9.634, 9.668, 13.759], [7.541, 5.536, 7.431], [2.897, 3.779, 6.314], [4.398, 4.36, 14.863], [0.413, 10.182, 5.49], [8.28, 0.438, 8.69], [1.745, 6.811, 11.553], [4.138, 5.215, 8.153], [7.196, 8.347, 5.879], [2.477, 4.35, 10.892], [7.21, 8.073, 11.623], [1.06, -0.03, 10.264], [9.391, 2.234, 10.907], [1.491, 9.179, 9.324], [8.692, 6.733, 15.754], [1.435, 9.415, 7.73], [3.192, 10.084, 5.842], [8.231, 4.339, 5.19], [8.19, 3.301, 11.032], [5.116, 2.912, 7.616], [6.744, 0.899, 8.405], [8.328, 6.703, 9.647], [7.1, 5.345, 5.871], [7.702, 2.66, 6.916], [7.386, 6.855, 8.375], [3.029, 8.879, 9.78], [7.171, 6.848, 5.191], [1.178, 4.054, 9.981], [5.032, 5.701, 9.413], [2.124, 0.787, 11.166], [5.877, 3.461, 12.379], [4.205, 10.008, 9.653], [8.135, 6.827, 11.265], [7.017, 9.559, 11.036], [1.708, 10.411, 6.474], [7.702, 8.119, 7.408], [9.097, 1.572, 5.101], [3.494, 5.75, 14.606], [2.203, 5.514, 15.483], [4.488, 10.1, 8.071], [6.295, 1.896, 7.214], [0.47, 7.988, 9.622], [3.922, 7.289, 14.924], [5.653, 8.899, 5.897], [4.717, 10.113, 6.462], [10.487, 3.394, 6.404], [2.027, 1.124, 12.654], [2.971, 5.761, 11.54], [4.138, 6.302, 10.588], [4.95, 6.334, 23.676], [1.519, 8.301, 17.861], [5.422, 6.287, 18.316], [6.389, 9.837, 22.15], [6.772, 0.807, 15.856], [3.954, 2.896, 19.885], [3.86, 9.752, 19.644], [8.09, 1.097, 19.588], [2.701, 8.008, 19.542], [5.375, 9.982, 16.288], [9.263, 2.911, 19.731], [6.794, 4.618, 18.215], [2.508, 6.336, 23.625], [1.138, 2.836, 22.145], [10.201, 9.836, 23.676], [5.274, 1.087, 21.859], [3.947, 6.347, 19.729], [5.439, 2.865, 18.414], [1.461, 1.119, 18.146], [10.523, 8.086, 21.862], [5.347, 9.857, 18.296], [5.275, 8.085, 21.863], [9.326, 8.372, 17.68], [10.524, 4.587, 21.86], [10.622, 9.952, 18.342], [2.508, 2.836, 23.618], [6.047, 6.009, 16.343], [9.054, 4.584, 23.254], [6.392, 2.836, 22.155], [8.214, 4.636, 19.625], [10.201, 6.335, 23.676], [8.031, 8.086, 19.492], [6.536, 8.095, 18.087], [5.274, 4.585, 21.862], [2.55, 1.084, 21.663], [1.451, 4.357, 18.057], [1.14, 6.337, 22.15], [2.508, 9.84, 23.623], [3.802, 4.583, 23.251], [7.759, 2.838, 23.632], [7.802, 4.581, 21.669], [6.685, 2.744, 20.001], [2.756, 4.606, 19.59], [7.745, 4.986, 16.267], [7.802, 1.091, 21.67], [10.442, 10.076, 16.285], [7.801, 8.086, 21.668], [4.949, 9.835, 23.674], [3.802, 1.084, 23.248], [6.792, 0.983, 17.964], [6.388, 6.334, 22.152], [4.195, 4.483, 17.948], [3.803, 8.084, 23.252], [7.759, 9.839, 23.623], [6.63, 9.898, 19.985], [2.552, 4.587, 21.664], [1.382, 9.78, 20.014], [9.054, 8.085, 23.252], [10.202, 2.834, 23.674], [10.523, 1.085, 21.858], [9.146, 6.378, 19.454], [0.619, 2.59, 16.28], [4.95, 2.833, 23.677], [1.384, 2.807, 19.977], [3.973, 7.901, 17.636], [2.832, 1.13, 19.591], [7.759, 6.337, 23.625], [9.16, 9.817, 19.788], [9.284, 4.3, 17.581], [2.552, 8.085, 21.668], [1.139, 9.836, 22.148], [9.055, 1.085, 23.253], [8.204, 1.32, 14.44], [9.563, 1.285, 12.184], [7.529, 4.259, 14.437], [7.748, 9.474, 15.538], [10.653, 6.277, 17.751], [2.674, 3.564, 16.362], [0.168, 2.77, 18.114], [0.767, 7.76, 15.397], [0.922, 0.772, 14.749], [9.449, 1.174, 18.05], [2.604, 9.844, 15.556], [6.656, 6.374, 20.021], [2.495, 8.172, 16.095], [3.512, 5.636, 13.004], [9.44, 8.601, 15.647], [4.25, 1.246, 18.047], [5.892, 3.313, 14.328], [9.664, 6.983, 11.754], [6.066, 8.017, 15.541], [1.444, 6.354, 19.952], [5.491, 1.51, 14.395], [6.379, 2.945, 16.295]]}, "run_times": ["melt and quench of 2 cells with the learned potential PET-MAD, 64 runs (166 atoms): 2,098 to 5,606 s each on 4 vCPUs (AMD EPYC, Intel Xeon).", "r²SCAN relaxation, 128 runs (166 atoms): 123 to 838 s each on 16 vCPUs (AMD EPYC, Intel Xeon).", "HSE06 single point, 4 runs (166 atoms): 647 to 908 s each on 16 vCPUs (AMD EPYC, Intel Xeon)."]}